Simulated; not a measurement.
{"formula": "Pb4CdF10", "space_group": "R-3m", "property": "orbital make-up of the electronic states", "method": {"name": "r²SCAN, with Löwdin's projections of the states", "program": "our DFT code", "known_error": "In our tests on 61 crystals, our DFT code and VASP agreed within 0.05 eV on a centre and 1 point on a share nine times in ten, but another choice of orbitals often changes a share by 10 to 60% of itself, and typically moves a centre by 0.1 eV, or by 0.3 for an early metal's d and 0.7 for a metal's p."}, "notes": ["Our DFT code projects the states on free atoms' orbitals, made orthogonal by Löwdin's method, and our own script averages over energy, so counts and shares are approximate.", "A shell's centre is the mean energy of the middle 80% of its filled states, over all its element's atoms, and its marks are the means around their 10% and 90% points. Its count includes its share of the bonds, so a formally empty shell has one too.", "What a shell has below the lowest energy that is counted, as in the 2s bands of N, O and F, is left out, so its count can be short.", "In our tests against measurement (in arXiv:1505.05245 and arXiv:2007.11150), r²SCAN put the d states of Zn and Cd 1.6 to 3.2 eV too high.", "Energies are from the valence-band top, and states are counted down to −12 eV, or −17 for Pb 6s and Cd 4d. A shell may have gaps between its marks, so its centre is a mean and needn't be a level. Weight in a distant band can pull a mark far out, and the centre too.", "The shares of the highest filled and the lowest empty state are means over any states that are degenerate with them. Those within 0.3 eV can differ, since a flatter band nearby can outweigh that state.", "These states are calculated without spin–orbit coupling, which would split Pb 6p.", "The remaining notes are on the crystal's structure and ground state.", "Without spin–orbit coupling, the gap in r²SCAN of a halide of Tl or Pb is typically about 10% too narrow.", "With spin–orbit coupling a gap in r²SCAN is usually too narrow, so it needn't be nearer the real one than the gap without."], "caution": "Some of these results are doubtful; see the notes after them.", "structure": {"cell": {"a": 4.127, "c": 50.152}, "sites": [["Pb", "6c", 0, 0, 0.2012], ["Pb", "6c", 0, 0, 0.3958], ["Cd", "3a", 0, 0, 0], ["F", "6c", 0, 0, 0.0444], ["F", "6c", 0, 0, 0.1501], ["F", "6c", 0, 0, 0.2535], ["F", "6c", 0, 0, 0.3463], ["F", "6c", 0, 0, 0.448]], "relaxed_in": "r²SCAN", "starting_structure": "a calculated one from the Alexandria database"}, "values": {"filled_shells": {"Pb 6s": {"electrons_per_atom": 1.9, "centre_eV": -4.28, "lower_mark_eV": -6.5, "upper_mark_eV": -0.1}, "Pb 6p": {"electrons_per_atom": 0.7, "centre_eV": -3.32, "lower_mark_eV": -3.9, "upper_mark_eV": -2.4}, "Cd 4d": {"electrons_per_atom": 10.0, "centre_eV": -5.84, "lower_mark_eV": -6.3, "upper_mark_eV": -4.2}, "F 2p": {"electrons_per_atom": 5.6, "centre_eV": -2.59, "lower_mark_eV": -4.4, "upper_mark_eV": -1.0}}, "shares_within_0.3_eV_of_the_valence_band_top_percent": {"F 2p": 62, "Pb 6s": 36, "the rest": 1}, "shares_within_0.3_eV_of_the_conduction_band_bottom_percent": {"Pb 6p": 26, "F 2p": 14, "Pb 6s": 2, "the rest": 58}, "shares_of_the_highest_filled_state_percent": {"F 2p": 60, "Pb 6s": 39, "the rest": 1}, "shares_of_the_lowest_empty_state_percent": {"Pb 6p": 26, "F 2p": 14, "Pb 6s": 2, "the rest": 58}}, "ground_state": {"method": "r²SCAN", "program": "our DFT code", "energy_above_hull_meV_per_atom": 13, "magnetic_order": "none"}, "notes_on_the_results": {"notes": ["The rest of the states lies in shells that aren't named, such as most elements' outer s, or in no orbital, as between the atoms. At the conduction-band bottom it is so large that the named shells are a poor description. Most metals' empty p shells aren't projected on, so their neighbours' counts and shares take in part of that weight."]}, "run_times": {"this_property": ["Our DFT code, r²SCAN single point with density of states (15 atoms, 7×7×7 k-mesh, 16×16×16 k-mesh for the density of states): 24 s on 16 vCPUs (AMD EPYC)."]}}